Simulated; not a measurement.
{"formula": "Ca2PtZn4Ga3", "space_group": "P-4m2", "property": "electric field gradients and quadrupole couplings", "method": {"name": "r²SCAN", "program": "dft", "known_error": "These runs use's own PAW data, which differ from the ground state's."}, "notes": ["The gradients are for atoms at rest. Vzz is the tensor's principal value of largest size. A coupling is the size of eQVzz/h, for the isotope's tabulated quadrupole moment Q (Stone, IAEA, INDC(NDS)-0833, 2021). A site's number counts its element's sites in the structure's order.", "Spin–orbit coupling is left out, which can move the gradients at and beside Pt. In our tests it moved some heavy elements' by next to nothing, and Bi's in Bi₂Se₃ by over half.", "We haven't compared a gradient at Pt with measurement, so the known error doesn't cover it."], "caution": "Some of these results are doubtful; see the notes after them.", "structure": {"cell": {"a": 4.195, "c": 10.613}, "sites": [["Ca", "2g", 0, 0.5, 0.2464], ["Pt", "1a", 0, 0, 0], ["Zn", "1c", 0.5, 0.5, 0.5], ["Zn", "1d", 0, 0, 0.5], ["Zn", "2g", 0, 0.5, 0.8665], ["Ga", "1b", 0.5, 0.5, 0], ["Ga", "2g", 0, 0.5, 0.6356]], "relaxed_in": "r²SCAN", "starting_structure": "a calculated one from the Alexandria database"}, "values": {"sites": {"Ca": {"Vzz_1e21_V_per_m2": 0.52, "asymmetry": 0.51, "isotope": "43Ca", "quadrupole_coupling_size_MHz": 0.517, "highest_NQR_line_MHz": 0.108}, "Pt": {"Vzz_1e21_V_per_m2": 5.91, "asymmetry": 0.0, "Vzz_axis": "along c"}, "Zn1": {"Vzz_1e21_V_per_m2": -1.93, "asymmetry": 0.0, "isotope": "67Zn", "quadrupole_coupling_size_MHz": 5.69, "highest_NQR_line_MHz": 1.71}, "Zn2": {"Vzz_1e21_V_per_m2": -1.49, "asymmetry": 0.0, "isotope": "67Zn", "quadrupole_coupling_size_MHz": 4.41, "highest_NQR_line_MHz": 1.32}, "Zn3": {"Vzz_1e21_V_per_m2": 2.53, "asymmetry": 0.1, "isotope": "67Zn", "quadrupole_coupling_size_MHz": 7.47, "highest_NQR_line_MHz": 2.24}, "Ga1": {"Vzz_1e21_V_per_m2": -1.34, "asymmetry": 0.0, "isotope": "69Ga", "quadrupole_coupling_size_MHz": 5.54, "highest_NQR_line_MHz": 2.77}, "Ga2": {"Vzz_1e21_V_per_m2": 0.52, "asymmetry": 0.33, "isotope": "69Ga", "quadrupole_coupling_size_MHz": 2.15, "highest_NQR_line_MHz": 1.09}}}, "ground_state": {"method": "r²SCAN", "program": "dft", "energy_above_hull_meV_per_atom": 70, "magnetic_order": "none"}, "notes_on_the_results": {"notes": ["At Pt, a coarser mesh of k-points changes the gradient by 21%.", "By Löwdin's projections in the DFT code, Pt's d orbitals hold 9.22 electrons, and dxy + dx²−y² − (dxz + dyz)/2 − dz² is −0.07, with z along the axis of Vzz. These counts move charge from anions to cations, so they compare only between sites with like neighbours, and to about 0.03 electron. A positive imbalance makes Vzz more positive, but uneven p orbitals, which aren't counted, often outweigh it.", "The gradient at Pt is what is left of large parts that cancel.", "At Ca, Zn1, Zn2, Zn3, Ga1 and Ga2, a coarser mesh of k-points may change the gradient by up to a quarter, or by 0.04 × 10²¹ V/m² where it is small."]}, "run_times": {"this_property": ["r²SCAN single point with electric field gradients (10 atoms, 2,250 k-points): 83 s on 4 vCPUs (Intel Xeon).", "r²SCAN single point with electric field gradients on a coarser k-mesh as a check (10 atoms, 968 k-points): 26 s on 4 vCPUs (Intel Xeon).", "r²SCAN single point (10 atoms, 486 k-points): 45 s on 4 vCPUs (AMD EPYC).", "Together these used 10 vCPU-minutes."]}}